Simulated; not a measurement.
{"formula": "LiV4O10", "space_group": "P1", "property": "relaxed structure and formation energy", "method": {"name": "r²SCAN+U (U = 1 eV on V)", "program": "dft", "known_error": "On oxides and halides with a U in our tests, it missed measured formation enthalpies by 0.03 eV per atom and volumes by 1% on average. Its competing phases and elements may have used any of our builds. Put on one zero, their energies agreed within 0.13 meV per atom in nine of ten, but about one magnetic run in fifty ended in another state."}, "notes": ["The hull is built from a list of measured and predicted phases of these elements, in the same method. Most of those were relaxed by a learned potential and then loosely by DFT, which in a few left the potential's cell as it was.", "The energies of the metals with a U, and of O₂, F₂ and Cl₂, each have a shift that is fitted to measured formation enthalpies.", "A label such as V1 counts that element's sites, in the structure's order.", "The formation energy is relative to bcc Li, V's fitted energy and O₂'s fitted energy.", "Its gap is called direct or indirect in the zone of the magnetic cell, which is twice as large as the crystal's primitive cell and folds its bands.", "In our tests on six oxides and oxyhalides of Ti or V with one d electron, the gap in r²SCAN with a U was 0.1 to 0.7 eV too narrow in three, but about 0.8 too wide in the three whose measured gaps are only 0.1 to 0.2 eV.", "r²SCAN+U can choose the wrong magnetic order, or give one to a crystal that really has none.", "A U can give moments to a compound with one d electron that really has none, as it does the metal SrVO₃, and VO₂, whose ions really pair."], "caution": "Some of these results are doubtful; see the notes after them.", "values": {"formation_energy_eV_per_atom": -2.333, "energy_above_hull_meV_per_atom": 50, "band_gap_eV": 0.83, "gap_is_direct": false, "least_direct_gap_eV": 0.93, "density_g_per_cm3": 2.93, "volume_Å3_per_atom": 13.99, "magnetic_order": "antiferromagnetic", "kind_of_order_is_decided_in_this_method": false, "net_moment_μB_per_formula_unit": 0.0, "dimensions_of_bonding": 3, "is_polar": true, "nearest_neighbours_Å": {"V–O": 1.58, "Li–O": 2.05}, "neighbours": {"Li": "6 O (5 at 2.05 to 2.22 and 1 at 2.72 Å) [LiO₆ octahedron, uneven bonds, angles 73 to 109°]", "V1 and V2": "4 O at 1.61 to 1.82 Å [VO₄ tetrahedron, uneven bonds, angles 103 to 115°]", "V3": "5 O (1 at 1.59 and 4 at 1.92 to 2.01 Å) [VO₅ square pyramid]", "V4": "5 O (1 at 1.58 and 4 at 1.79 to 2.01 Å) [VO₅ square pyramid]", "O1": "2 V at 1.76 and 1.79 Å (163° apart)", "O2, O5, O8 and O10": "1 V at 1.58 to 1.61 Å and 1 Li at 2.05 to 2.21 Å", "O3": "2 V at 1.72 and 1.96 Å (110° apart) and 1 Li at 2.22 Å", "O4": "2 V at 1.78 and 1.82 Å (112° apart) and 1 Li at 2.72 Å", "O6": "2 V at 1.68 and 1.92 Å (163° apart)", "O7 and O9": "3 V at 1.81 to 2.01 Å"}, "shortest_distances_of_other_pairs_Å": {"V–V": 2.98, "Li–V": 3.33}, "lowest_mixture_of_other_formulas": [{"formula": "LiV2O5", "space_group": "Pnma", "share_of_atoms": 0.533, "formation_energy_eV_per_atom": -2.46, "structure_is_from": "the Materials Project"}, {"formula": "V2O5", "space_group": "P4/n", "share_of_atoms": 0.467, "formation_energy_eV_per_atom": -2.296, "structure_is_from": "our own calculations"}], "energy_above_that_mixture_meV_per_atom": 50}, "structure": {"cell": {"a": 5.608, "b": 6.65, "c": 7.168, "alpha": 78.68, "beta": 54.94, "gamma": 73.75}, "sites": [["Li", "1a", 0, 0, 0], ["V", "1a", 0.3613, 0.2449, 0.4671], ["V", "1a", 0.5949, 0.6916, 0.584], ["V", "1a", 0.717, 0.1366, 0.682], ["V", "1a", 1.2488, 0.7918, 0.3688], ["O", "1a", 0.254, 0.5166, 0.4247], ["O", "1a", 0.245, 0.7586, 0.7783], ["O", "1a", 0.3274, 0.1839, 0.7245], ["O", "1a", 0.6096, 0.7613, 0.3252], ["O", "1a", 0.7148, 0.1753, 0.2849], ["O", "1a", 0.711, 0.4306, 0.6027], ["O", "1a", 0.8172, 0.8434, 0.5878], ["O", "1a", 0.6883, 0.1089, 0.9194], ["O", "1a", 1.1552, 0.0853, 0.458], ["O", "1a", 1.2808, 0.8384, 0.1311]], "relaxed_in": "r²SCAN+U (U = 1 eV on V)", "before_relaxation": {"source": "a calculated one from the Materials Project", "space_group": "P1", "cell": {"a": 5.99, "b": 6.721, "c": 7.613, "alpha": 75.2, "beta": 74.05, "gamma": 74.62}, "sites": [["Li", "1a", 0, 0, 0], ["V", "1a", 0.1404, 0.3306, 0.5453], ["V", "1a", 0.4397, 0.755, 0.6889], ["V", "1a", 0.6089, 0.1877, 0.7372], ["V", "1a", 0.9868, 0.8867, 0.4863], ["O", "1a", 0.0069, 0.6053, 0.543], ["O", "1a", 0.2428, 0.7805, 0.8861], ["O", "1a", 0.2691, 0.2244, 0.7401], ["O", "1a", 0.2929, 0.8599, 0.4984], ["O", "1a", 0.3507, 0.3146, 0.3603], ["O", "1a", 0.5619, 0.4949, 0.6838], ["O", "1a", 0.6671, 0.913, 0.6487], ["O", "1a", 0.6819, 0.1105, 0.9412], ["O", "1a", 0.9225, 0.1715, 0.5571], ["O", "1a", 0.9712, 0.9573, 0.2678]]}}, "notes_on_the_results": {"notes": ["DFT reaches this structure both by itself and after a learned potential has taken the relaxation's first steps. No distortion of lower symmetry was looked for, except any that an order of spins or orbitals brings, so the crystal may be unstable against one.", "The lowest orders that were compared lie within 1 meV per magnetic atom of each other, so in this method the crystal would order only below about 10 K, if at all, unless other pairs of spins couple more strongly.", "The crystal's relaxation moved far from the starting structure.", "Through its 6 O, Li shares corners with 8 V. Through their 4 O, V1 and V2 each share corners with 2 Li and 4 V (V–O–V 110 to 163°). Through their 5 O, V3 and V4 each share an edge with 1 V, and corners with 2 Li and 4 V (V–O–V 110 to 163°).", "The V₂O₅ in the mixture lies 11 meV per atom below a measured form, which is in space group Pmmn (COD 2020756).", "The magnetic order is undecided, since the lowest states are too close to rank with confidence.", "The gap depends on the order: in r²SCAN+U and on the same k-points, another state, with a net moment of 1.0 μB per formula unit, has a gap that is 0.11 eV narrower.", "Occupations of the d shells' natural orbitals, out of 1 for each spin, with U = 1 eV on V: V1, majority 0.38, 0.34, 0.32, 0.31, 0.28 and minority 0.37, 0.33, 0.32, 0.29, 0.28; V2, majority 0.39, 0.34, 0.33, 0.31, 0.28 and minority 0.37, 0.34, 0.32, 0.29, 0.27; V3, majority 0.94, 0.38, 0.31, 0.30, 0.23 and minority 0.32, 0.25, 0.24, 0.22, 0.08; V4, 0.39, 0.35, 0.32 × 2, 0.22 in both spins.", "The electrons with a U may settle in several states, and this is the lowest that a search found in this cell."]}, "run_times": {"relaxation_and_ground_state": ["The learned potential PET-OMat, first guess at the structure, which DFT may not use (15 atoms): 13 s on 4 vCPUs (Intel Xeon).", "r²SCAN+U single point, 6 runs (spin-polarised): from 21 s to 37 s (both of those: 15 atoms, 36 k-points) on 4 vCPUs (Intel Xeon), summing to 2.7 min.", "r²SCAN+U single point, 4 runs (spin-polarised): from 4 s (15 atoms, 210 k-points) to 5 s (30 atoms, 112 k-points) on one H100 GPU, summing to 17 s.", "r²SCAN+U single point (15 atoms, 256 k-points, spin-polarised): 52 s on 16 vCPUs (Intel Xeon).", "r²SCAN+U search for the lowest filling of the orbitals, 3 runs (spin-polarised, light settings): from 9 s (15 atoms, 12 k-points) to 57 s (30 atoms, 9 k-points) on 4 vCPUs, summing to 75 s.", "r²SCAN+U relaxation, 3 runs (15 atoms): from 14 s (48 k-points, spin-polarised, 2 steps) to 1.7 min (80 k-points, spin-polarised, 19 steps) on 16 vCPUs (Intel Xeon), summing to 2.5 min.", "r²SCAN+U relaxation (15 atoms, 100 k-points, spin-polarised, 2 steps): 89 s on 4 vCPUs (Intel Xeon Platinum 8259CL).", "r²SCAN+U relaxation, 3 runs (15 atoms): from 4 s (486 k-points, 2 steps) to 8 s (36 k-points, spin-polarised, 17 steps) on one H100 GPU, summing to 19 s.", "r²SCAN+U single point, 18 runs (light settings): from 10 s (15 atoms, 100 k-points) to 80 s (30 atoms, 60 k-points, spin-polarised) on 16 vCPUs (Intel Xeon), summing to 11 min.", "r²SCAN+U relaxation, 2 runs (30 atoms, spin-polarised): 67 s (60 k-points, 2 steps) and 3.6 min (48 k-points, 22 steps) on 16 vCPUs (Intel Xeon).", "r²SCAN+U single point with band energies, 2 runs (30 atoms, 112 k-points, spin-polarised): 5 s (bands at 29 k-points) and 8 s (bands at 194 k-points) on one H100 GPU.", "Together these used 5.4 vCPU-hours and 48 s of an H100."]}}